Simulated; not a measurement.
{"property": "capture of carriers at a defect's level", "host": "crystalline InGaZnO₄, with Ga and Zn ordered in rows", "formula": "InGaZnO4", "space_group": "P2/m", "defect": "W on a site of In next to a vacancy of Ga", "symbol": "W_In–v_Ga", "level": "(+2/+1)", "lies_on": "site 2 of In's 2 kinds (6 O at a mean 2.19 Å in the crystal)", "series": ["Capture at the levels of W_In–v_Ga in crystalline InGaZnO₄, with Ga and Zn ordered in rows", "Capture at the (+2/+1) level of W_In in crystalline InGaZnO₄, with Ga and Zn ordered in rows, alone and with a neighbouring defect", "Capture at the (+2/+1) level of v_Ga in crystalline InGaZnO₄, with Ga and Zn ordered in rows, alone and with a neighbouring defect"], "method": "Every value is calculated by DFT, and not measured, in our plane-wave PAW DFT code. Each is under its method's name: the screened hybrid HSE06; DD-r²SCAN, which is r²SCAN with a share of 1/ε∞ = 0.247 of unscreened exact exchange; the middle-range hybrid HISS; or plain r²SCAN, whose gap is too narrow. The cell has 168 sites, on r²SCAN's lattice, with one mean-value k-point and smooth cutoffs centred on 510 eV (HSE06 and HISS) and 540 eV (DD-r²SCAN and r²SCAN). Each charge's start came from a search of many sites, shapes and spins in r²SCAN and HSE06, on an earlier build. HSE06 relaxed those starts. To find two states that a downhill path joins, one charge's structure is then given the other charge and relaxed. Each method relaxed both states at those spins, and followed each along the line through the minima, with closed shells kept unpolarised. Lower electronic states were searched for at both minima's structures, and not at the other points. The points take a looser SCF tolerance than the default, which moved a test's energy by under 0.2 meV. Where the carrier leaves its orbital on the defect, the difference of the two curves is extended as a straight line. Levels have Kumagai and Oba's correction (Phys. Rev. B 89, 195205), and count from that method's own band edges. The ions beyond the cell are added, as a second vibration that a point charge displaces, to the relaxation energies, Huang–Rhys factors, light, barriers and cross-sections. Cross-sections follow Alkauskas, Yan and Van de Walle (Phys. Rev. B 90, 075202), on each method's anharmonic curves. All take HSE06's electron–phonon coupling with the bands within 26 meV of the edge, uncorrected for the cell's charge, and a point charge's Sommerfeld factor at HSE06's harmonic mean mass. That analysis is by our own code. There is no spin–orbit coupling, dispersion term, vibrational entropy or narrowing of the gap by vibrations.", "lab_check": {"result": "This kind missed most of the marks that were set before it was compared with measurements. Only its levels passed. The figures are HSE06's, mostly for Si, Ge and GaN, and no gate oxide or silicon nitride was checked.", "levels": "Passed in HSE06 and DD-r²SCAN, and missed in the other two. 55 of 57 were found, and missed by 0.13 eV on average (10% of the gap), and by up to 0.67. DD-r²SCAN's missed by 0.13, HISS's by 0.18 and r²SCAN's by 0.28. Differences within a host missed by 0.14 eV, which is 90% of their mean size, though those over 0.2 eV had the right sign in 93% of pairs. The only three in oxides (Ga₂O₃ and ZnO) were all about 0.4 eV too shallow (34 to 71% of their depth). HSE06's gaps of GaN and AlN are 8% too narrow, and the other hybrids' 5 to 16% too wide. Oxides' gaps may be further off.", "relaxation_energies": "Missed. 20 were too large by 0.17 eV on average (53% of the measured mean), as an offset and not a factor, and the other hybrids' were larger still. In GaN about 0.07 eV of that comes from how the measured ones are defined. Changes within a host were good to 28%, and those over 0.1 eV had the right sign in 96% of pairs. Ten phonon energies were 37% too low, largely as they leave out the ions beyond the cell.", "light": "Missed. All 16 energies were too low, by 0.45 eV on average (17%; DD-r²SCAN's missed by 12% and HISS's by 11%) and by up to 1.3 in ZnO, though changes over 0.2 eV within a host all had the right sign. Ten widths in GaN were within 11% on average, but their order was unreliable.", "cross_sections": "Missed badly. 30 of 44 got a value. The 16 that release under three times their relaxation energy were off by a median factor of 10, and by up to 10⁵. The other 14 were off by a median factor of about 6,000, and by up to 10¹⁰ or more, nearly all too low, as were all 7 at attractive centres.", "barriers": "Missed. The cross-sections' own had a value for only 11, which missed by 0.02 eV on average, or as much as their size. Of the 16 classical barriers on the curves, 8 were under 0.1 eV, and the rest were 0.12 to 2.3 eV. So a high barrier or a small cross-section here doesn't show that the real capture is slow."}, "known_error": "A random sample, of 69 levels of 25 defects, was repeated in HSE06 in a cell about twice as large, at one k-point. In gaps over 2 eV the levels moved by 0.3% of the gap on average, the relaxation energies by 1.5% of their mean and the barriers by 5% of theirs. In narrower gaps those were 1.3%, 7% and 27%, the last mostly in a few cases. Cross-sections typically moved under twofold, but at worst by over 10⁵ (in Ge). By the later, fuller set of those repeats, about one in nine distances between the minima, and one in seven Huang–Rhys factors, moved by 10% or more. Searching 26 crossings in all coordinates changed their barriers by about 20% of their mean, and lowered 5 by over 0.1 eV. In a small cell, VASP's HSE06 repeated 172 sums of the two relaxation energies to 0.3% of their mean in the wider gaps, and to 0.5% in the narrower. In one more it ended in another electronic state, and was 55% higher. A barrier that rests on an extended curve is rough. Searching 61 defects again, with three times the random moves, found a lower state at 7 of their 183 stable charges (4%).", "definitions": "Q is the mass-weighted distance along the straight line from the higher charge's minimum (x = 0) to the lower's (x = 1). A charge's relaxation energy is its energy at the other's structure above its own minimum. Its phonon energy is from the cell's curvature along Q about that minimum, and its Huang–Rhys factor counts the phonons in its relaxation. A barrier on the curves is the least classical energy at which the two states meet, with the carrier at its band's edge. Tunnelling or a crossing off the line can make a real activation energy far lower, and a repulsive centre's field adds to it. Marcus's is (released − λ)²/4λ, for the mean relaxation energy λ, where the two are within twofold. A capture is inverted if it releases more than the final charge's relaxation energy. Light's energies are vertical ones, between the level and that band's edge. They're given where they lie in the gap and both charges keep the carrier on the defect, and don't show that it glows. A width is at half height, for a Gaussian. It takes one vibration along the line for all those in the cell, and so is narrower than they would give wherever soft and stiff ones both take part. A cross-section is for direct capture by many phonons alone, into one final structure, and is the coefficient over √(3kT/m), with the density-of-states mass. It leaves out capture through excited or hydrogen-like states, other vibrations, Auger capture and light, so a real one can be far larger. The carrier is taken to be in its band, though many oxides trap holes by themselves. A host's atom between the sites, with an empty site beside it, has sometimes just swung aside by about 1 Å, with its bonds whole. A small v is a vacancy.", "notes_with_values_in_HSE06_unless_they_name_another_method": ["Some of these results are doubtful; see the notes after them."], "band_gap_eV": {"HSE06": 3.02, "DD-r²SCAN": 4.08, "HISS": 4.04, "r²SCAN": 1.79}, "level_above_valence_band_eV": {"HSE06": 0.69, "DD-r²SCAN": 1.35, "HISS": 1.24, "r²SCAN": -0.09}, "distance_between_the_minima_u½Å": {"HSE06": 3.3, "DD-r²SCAN": 3.61, "HISS": 3.86, "r²SCAN": 2.09}, "longest_move_of_an_atom_Å": {"HSE06": 0.22, "DD-r²SCAN": 0.25, "HISS": 0.26, "r²SCAN": 0.17}, "part_of_each_relaxation_energy_from_ions_beyond_the_cell_eV": 0.26, "states": [{"charge": 2, "net_spin_μB": 2, "structure_in_HSE06": "One W lies 0.54 Å from a 6-fold site of In, with 7 O at 1.79 to 2.44 Å. A 5-fold site of Ga is empty, 3.21 Å from the W.", "relaxation_is_a_rough_one_from_an_extended_curve_in": "r²SCAN", "relaxation_energy_eV": {"HSE06": 0.84, "DD-r²SCAN": 1.04, "HISS": 1.17, "r²SCAN": 0.44}, "phonon_energy_meV": {"HSE06": 23, "DD-r²SCAN": 24, "HISS": 23, "r²SCAN": 20}, "Huang_Rhys_factor": {"HSE06": 29.0, "DD-r²SCAN": 37.0, "HISS": 43.0, "r²SCAN": 13.0}}, {"charge": 1, "net_spin_μB": 1, "structure_in_HSE06": "One W lies 0.54 Å from a 6-fold site of In, with 7 O at 1.79 to 2.42 Å. A 5-fold site of Ga is empty, 3.21 Å from the W.", "relaxation_energy_eV": {"HSE06": 1.16, "DD-r²SCAN": 1.35, "HISS": 1.44, "r²SCAN": 0.46}, "phonon_energy_meV": {"HSE06": 29, "DD-r²SCAN": 30, "HISS": 29, "r²SCAN": 20}, "Huang_Rhys_factor": {"HSE06": 34.0, "DD-r²SCAN": 40.0, "HISS": 44.0, "r²SCAN": 14.0}}], "electron_capture": {"reaction": "W_In–v_Ga(+2) + e⁻ → W_In–v_Ga(+1)", "centre": "attractive", "energy_released_eV": {"HSE06": 2.33, "DD-r²SCAN": 2.74, "HISS": 2.8, "r²SCAN": 1.88}, "barrier_rests_on_an_extended_curve_in": "HSE06, DD-r²SCAN and HISS", "Marcus's_barrier_eV": {"HSE06": 0.45, "DD-r²SCAN": 0.5, "HISS": 0.43, "r²SCAN": 1.13}, "emitted_light_eV": {"HSE06": 1.17, "DD-r²SCAN": 1.38, "HISS": 1.36, "r²SCAN": 1.42}, "its_width_at_0_K_eV": {"HSE06": 0.44, "DD-r²SCAN": 0.5, "HISS": 0.51, "r²SCAN": 0.35}, "absorbed_light_that_frees_the_carrier_eV": {"DD-r²SCAN": 3.78, "HISS": 3.98}, "doubts_on_the_cross_section": "An attractive centre often captures much faster through its hydrogen-like states.", "direct_multiphonon_cross_section_at_300_K_cm²": {"HSE06": 6.7e-19, "DD-r²SCAN": 3.8e-19, "HISS": 5.1e-19, "r²SCAN": 7e-24}, "its_range_among_the_hybrids_in_decades": 0.2, "in_HSE06": {"coupling_eV_per_u½Å": 0.0055, "coupling_taken_at": "W_In–v_Ga(+1)", "Sommerfeld_factor_at_300_K": 14.0, "coefficient_at_300_K_cm³_per_s": 1.6e-11, "cross_section_cm²": {"150 K": 9.3e-20, "450 K": 3.5e-18}, "its_activation_energy_near_300_K_eV": 0.1}}, "hole_capture": {"reaction": "W_In–v_Ga(+1) + h⁺ → W_In–v_Ga(+2)", "centre": "repulsive", "energy_released_eV": {"HSE06": 0.69, "DD-r²SCAN": 1.35, "HISS": 1.24, "r²SCAN": -0.09}, "barrier_rests_on_an_extended_curve_in": "DD-r²SCAN and HISS", "barrier_on_the_curves_eV": {"HSE06": 0.01, "DD-r²SCAN": 0.04, "HISS": 0.0}, "Marcus's_barrier_eV": {"HSE06": 0.02, "DD-r²SCAN": 0.0, "HISS": 0.0, "r²SCAN": 0.16}, "emitted_light_eV": {"DD-r²SCAN": 0.3, "HISS": 0.07}, "absorbed_light_that_frees_the_carrier_eV": {"HSE06": 1.85, "DD-r²SCAN": 2.7, "HISS": 2.68, "r²SCAN": 0.37}, "direct_multiphonon_cross_section_at_300_K_cm²": {"HSE06": 8e-18, "DD-r²SCAN": 4.6e-18, "HISS": 1.3e-17, "r²SCAN": 3.1e-21}, "its_range_among_the_hybrids_in_decades": 0.5, "in_HSE06": {"coupling_eV_per_u½Å": 0.02, "coupling_taken_at": "W_In–v_Ga(+2)", "Sommerfeld_factor_at_300_K": 0.00055, "coefficient_at_300_K_cm³_per_s": 6.5e-11, "cross_section_cm²": {"150 K": 9.1e-19, "450 K": 2e-17}, "its_activation_energy_near_300_K_eV": 0.07}}, "agreement_between_methods": {"the_level_lies": {"in the gap's lower half": "HSE06, DD-r²SCAN and HISS", "outside the gap": "r²SCAN"}, "the_lower_barrier_on_the_curves_is": {"the hole's": "HSE06, DD-r²SCAN, HISS and r²SCAN"}, "the_electron's_capture_is": {"inverted": "HSE06, DD-r²SCAN, HISS and r²SCAN"}, "the_hole's_capture_is": {"not inverted": "HSE06 and r²SCAN", "inverted": "DD-r²SCAN and HISS"}, "range_of_λ_among_the_hybrids_as_percent_of_its_mean": 26}, "atoms_in_HSE06": {"orbital_that_takes_the_carrier": "By Löwdin's projections at x = 0.5 and one k-point, which can make like atoms differ, it has 65% on O7 (mostly p) and 8% on O11 (mostly p), and 4% on the half of the atoms that is furthest from the defect.", "bonds_and_near_distances_that_change_most_Å_from_+2_to_+1": ["Zn1–O7 2.375 → 2.027", "Zn1–O12 1.983 → 2.137", "O1–O7 3.167 → 3.290", "Ga1–O11 2.164 → 2.272", "Zn2–O7 1.980 → 1.883", "Ga1–O7 1.881 → 1.795", "O1–O9 4.424 → 4.502", "O9–O4 3.589 → 3.662", "Ga2–O11 1.888 → 1.825"], "shortest_distances_between_a_vacancy's_neighbours_Å": ["O–O 2.58 → 2.58 (2.85 in the perfect crystal)", "O–O 2.84 → 2.88 (2.61 in the perfect crystal)", "O–O 3.01 → 3.03 (2.72 in the perfect crystal)", "O–O 3.17 → 3.29 (2.85 in the perfect crystal)", "O–O 3.33 → 3.32 (2.91 in the perfect crystal)", "O–O 3.61 → 3.64 (3.22 in the perfect crystal)"], "columns": "atom | place at x = 0, in Å from the defect's middle | move to x = 1, in Å | moments at x = 0 and 1, in μB | Bader charges likewise", "nearest_atoms": ["W1 | 0.84 -0.52 -1.26 | 0.01 0.00 0.00 | 0.00 0.00 | 3.17 3.16", "O1 | -0.60 0.46 -0.84 | 0.00 -0.02 0.01 | 0.01 0.00 | -1.10 -1.09", "O2 | 2.36 0.52 -0.88 | 0.01 0.01 0.00 | 0.00 0.00 | -1.21 -1.22", "O4 | 1.07 -0.66 0.77 | 0.02 0.00 0.00 | 0.00 0.00 | -1.23 -1.23", "O5 | 2.14 -1.29 -2.69 | 0.00 0.00 0.01 | 0.00 0.00 | -1.30 -1.30", "O6 | -2.62 -0.54 1.62 | 0.00 0.01 0.01 | 0.83 0.83 | -0.76 -0.76", "O7 | -0.90 2.62 1.45 | 0.03 0.04 0.13 | 0.78 0.00 | -0.79 -1.30", "O8 | -0.61 -1.29 -2.65 | 0.00 -0.01 0.00 | 0.00 0.00 | -1.28 -1.28", "O9 | -0.84 0.50 3.58 | -0.01 -0.04 0.09 | 0.02 0.01 | -1.30 -1.31", "O10 | 0.85 1.35 -2.84 | -0.01 -0.01 0.01 | 0.00 0.00 | -1.30 -1.31", "Zn1 | -0.80 2.40 3.81 | -0.02 0.01 -0.22 | 0.03 0.00 | 1.37 1.37", "Zn2 | 0.89 3.44 1.16 | -0.07 -0.04 -0.01 | 0.02 0.00 | 1.37 1.35", "Ga1 | -2.57 3.45 1.22 | 0.10 -0.04 0.03 | 0.01 0.00 | 1.99 1.98", "O11 | -2.48 3.35 3.38 | -0.10 0.04 0.14 | 0.07 0.00 | -1.30 -1.34", "Ga2 | -4.09 2.44 3.72 | -0.03 0.01 0.03 | 0.00 0.00 | 1.99 1.99", "O12 | -0.79 2.47 5.80 | 0.00 0.01 -0.07 | 0.00 0.00 | -1.30 -1.29"]}, "curves_in_HSE06": {"columns": "x | Q in u½Å | the cell's energy in eV above its own minimum, of W_In–v_Ga(+2) | of W_In–v_Ga(+1). Brackets mark a point that the curve leaves out, as one charge's electrons are changing their state there or before it, and a dash one that wasn't obtained.", "points": ["-1.84 | -6.07 | 2.616 | –", "-1.37 | -4.54 | 1.413 | –", "-0.92 | -3.04 | 0.612 | –", "-0.47 | -1.54 | 0.152 | (1.277)", "0.00 | 0.00 | 0.000 | 0.902", "0.25 | 0.83 | 0.041 | 0.539", "0.50 | 1.65 | 0.159 | 0.251", "0.75 | 2.48 | 0.341 | 0.066", "1.00 | 3.30 | 0.575 | 0.000", "1.37 | 4.52 | (1.018) | 0.167", "1.68 | 5.56 | (1.589) | 0.637", "1.98 | 6.54 | – | 1.446", "2.26 | 7.45 | – | 2.660"]}, "host_crystal": {"primitive_cell_Å": ["6.6346 0.0248 0.0275", "-1.6479 2.8543 0.0000", "1.6985 0.9806 8.6074"], "supercell_matrix": [[-2, -3, 1], [0, 3, -1], [-1, -3, -1]], "nearest_image_Å": 13.2, "means_over_directions_in_r²SCAN": {"optical_permittivity": 4.05, "static_permittivity": 11.9, "mean_longitudinal_optical_phonon_meV": 70}, "masses_of_one_band_and_valley_in_HSE06": {"electron": {"density_of_states": 0.25, "harmonic_mean": 0.25}, "hole": {"density_of_states": 2.1, "harmonic_mean": 1.7}}}, "notes_on_the_results": {"notes_with_values_in_HSE06_unless_they_name_another_method": ["In r²SCAN the level lies outside the gap, so one of the two charges would give up its carrier to a band."]}, "run_times": ["HSE06 relaxation and search for lower electronic states in our DFT code, 3 runs (167 atoms): 35 to 49 s each on one H100.", "HSE06 in our DFT code: both charges' relaxations, the points of both curves, and the searches for lower electronic states (167 atoms): 325 s on one H100.", "HSE06 relaxation of the perfect supercell, and band edges in the primitive cell, in our DFT code (168 atoms): 20 s on one H200.", "HSE06 electron–phonon couplings with the band edges in our DFT code (167 atoms): 240 s on one H100.", "DD-r²SCAN in our DFT code: both charges' relaxations, the points of both curves, and the searches for lower electronic states (167 atoms): 466 s on one H100.", "DD-r²SCAN relaxation of the perfect supercell, and band edges in the primitive cell, in our DFT code (168 atoms): 27 s on one H200.", "HISS in our DFT code: both charges' relaxations, the points of both curves, and the searches for lower electronic states (167 atoms): 417 s on one H100.", "HISS relaxation of the perfect supercell, and band edges in the primitive cell, in our DFT code (168 atoms): 41 s on one H200.", "r²SCAN in our DFT code: both charges' relaxations, the points of both curves, and the searches for lower electronic states (167 atoms): 1,426 s on 32 vCPUs (Intel Xeon 6975P-C).", "r²SCAN relaxation of the perfect supercell, and band edges in the primitive cell, in our DFT code (168 atoms): 18 s on 32 vCPUs (AMD EPYC)."]}